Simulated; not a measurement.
{"formula": "CaW(PO4)2", "space_group": "C2/m", "property": "magnetic ground state among collinear orders", "method": {"name": "r²SCAN+U (U = 3 eV on W)", "program": "dft", "known_error": "On oxides and halides with a U in our tests, it told rightly whether a magnet has a net moment or is an antiferromagnet in 158 of 184, missed measured ordered moments by 0.3 μB on average, and gave an order to 10 of 11 that really have none. Its competing phases and elements may have used one too. Put on one zero, their energies agreed within 0.13 meV per atom in nine of ten, but about one magnetic run in fifty ended in another state."}, "notes": ["The moments are spins alone, and a site's is that within a sphere whose radius is about 0.4 of its atom's shortest bond. That holds only a third to three quarters of a 4d or 5d ion's spin.", "The values with spin–orbit coupling rest on a further run, with no atom moved and the spins started along c. All the others leave it out.", "The gap in r²SCAN+U may be too narrow, but a U on Mo or W can also open a gap in a crystal that is really a metal.", "The magnetic orders were compared without spin–orbit coupling, which is strong on W, and can change which is lowest."], "caution": "Some of these results are doubtful; see the notes after them.", "values": {"magnetic_order": "antiferromagnetic", "kind_of_order_is_decided_in_this_method": true, "net_moment_μB_per_formula_unit": 0.0, "site_moments_μB": {"W": [0.92, -0.92]}, "with_spin_orbit": {"sizes_of_spin_moments_μB": {"W": 0.91}}, "without_it_on_the_same_k_points": {"sizes_of_spin_moments_μB": {"W": 0.92}}, "list_of_orders": [{"order": "the ground state's order (spins opposed in half of the W–W pairs at 4.80 Å and all at 7.12 Å)", "energy_meV_per_magnetic_atom": -7.7}, {"order": "spins opposed in half of the W–W pairs at 4.80 Å and none at 7.12 Å", "energy_meV_per_magnetic_atom": -7.6}, {"order": "spins opposed in all of the W–W pairs at 4.80 Å and all at 7.12 Å", "energy_meV_per_magnetic_atom": -3.7}, {"order": "spins opposed in all of the W–W pairs at 4.80 Å and none at 7.12 Å", "energy_meV_per_magnetic_atom": -3.6}, {"order": "parallel spins", "energy_meV_per_magnetic_atom": 0}]}, "structure": {"cell": {"a": 7.986, "b": 5.323, "c": 7.121, "beta": 91.7}, "sites": [["Ca", "2a", 0, 0, 0], ["W", "2c", 0, 0, 0.5], ["P", "4i", 0.3624, 0, 0.731], ["O", "4i", 0.2431, 0, 0.5558], ["O", "4i", 0.2803, 0, 0.917], ["O", "8j", 0.0273, 0.2601, 0.2859]], "relaxed_in": "r²SCAN+U (U = 3 eV on W)", "starting_structure": "a guess, made by putting other elements into a known structure and scaling its cell"}, "ground_state": {"method": "r²SCAN+U", "program": "dft", "energy_above_hull_meV_per_atom": 5}, "notes_on_the_results": {"notes": ["By their coarse meshes of k-points, the list's energies can be several meV off.", "The lowest calculated mixture of competing phases rests on the fitted energy of W, with which that metal's compounds are usually off by 0.1 eV for each of its atoms, and seldom by over 0.3. Alloys and other metal-rich compounds of W are left out in r²SCAN+U, and one of them might lower the mixture.", "Spins are opposed in half of the W–W pairs at 4.80 Å and in all at 5.32 Å. The spins form alternating (1 1 −1) layers, 3.8 Å apart.", "This is the lowest state found from seven collinear starts. The list's distances and energies, per W, are from rougher runs with fewer k-points, on the structure relaxed from parallel spins. With the full k-points, and relaxed only where that promised a gain, this state lies 7.7 meV per W below parallel spins. Relaxing this order promised next to no gain, so its structure is the one to which the parallel start relaxed. The list leaves out further states, from −0.1 up.", "The electrons with a U may settle in several states, and this is the lowest that a search found in this cell."]}}